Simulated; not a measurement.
{"material": "TaRu", "space_group": "P4/mmm (123)", "method": "Plane-wave PAW DFT in our DFT code, on a perfect, fully ordered crystal, which may really be disordered, or stable only at another pressure or temperature. The main method, r²SCAN, relaxed it at 0 K within its space group, and searched its primitive cell for a lower electronic or magnetic state. Its Fermi surface is in r²SCAN, PBEsol, LAK (the meta-GGA of Lebeda, Aschebrock and Kümmel), HSE06 and r²SCAN with spin–orbit coupling, all from that structure and any moments, with no further search. Spin–orbit coupling is left out unless it's named. The interpolated bands were cut into sheets at a row of energies, for a thermal mean at 295 K, and Chambers's formula was summed over the electrons' semiclassical orbits on them, without magnetic breakdown. Except in any section on phonons, the scattering isn't calculated. Every state is assumed to have either the same mean free path λ or the same relaxation time, whose size then cancels from the weak-field Hall coefficient.", "definitions": "The Hall tensor R is that of E = (R B) × J, and is negative for electrons. Its mean is a third of its trace. The Hall density is 1/|eR|, from that mean, and counts the carriers only for a single round pocket. ρλ is the resistivity times an equal path, and its mean is that of the mean conductivity. The Hall mobility is the size of the mean R over the mean resistivity, so in an anisotropic metal it mixes directions. It's left out where the anisotropy is extreme, or puts it above the mobility for every choice of axes. The ballistic conductance is per area of the named plane. x lies along a, y in the plane of a and b, and z at right angles to both.", "tests": "Our tests, as shares of a Hall tensor's largest component (or of 0.5e-10 m³/C, if that is more), for assumed scattering: in the main method, finer meshes and sheets moved about 4,000 metals' tensors at 0 K by a median 0.3%, about one in 100 by over 10%, and the worst by 56%. Our own sum over the triangles stands in for the orbits where the usual sheets failed, where ρλ differs over tenfold between directions, or where the tensors at 0 and 295 K lie very far apart. In PBEsol, VASP with BoltzTraP2 repeated 131 cells of up to 8 atoms within a median 2.5% for equal paths and 5% for equal times, though a tenth were over about 20% off, and the worst 73%. The finer settings moved the mean transverse magnetoresistance at 100 T nm by a median 0.3% of itself and up to 20%, where it's over 0.001%. HSE06's k-mesh is twice as coarse as the others', and neither it nor the phonons' meshes were tested.", "lab_check": "Our Hall coefficients missed their lab check, which was fixed beforehand for equal paths. In 15 nonmagnetic compounds at room temperature, two of them silicides and none an aluminide, the main method's differed from the measured ones by a median 59%, with one sign wrong, and 5 of 14 elements' signs were wrong too. For equal times the compounds' differed by 57%, with no sign wrong. With the phonons' own scattering they differed by 39%, with no sign wrong, in the 14 that gave a value. Most of the measurements are of films or were read off figures, and three doubtful ones were left out. Other studies of three of our worst misses, which we looked for only afterwards, differ from those used by up to tenfold and lie nearer to ours, so these figures may overstate our errors up to twofold.", "doubts": ["Some of these results are doubtful; see the notes after them."], "with_the_phonons'_scattering": {"method": "The linearised Boltzmann equation was solved at 295 K, at each functional's own 0 K lattice and without spin–orbit coupling, with harmonic phonons and their couplings from density-functional perturbation theory. It leaves out thermal expansion, anharmonicity, defects and all other scattering. The mean free path is ρλ over the resistivity, averaged over three axes.", "no_result": {"r²SCAN": "Its harmonic phonons have imaginary modes, of up to 19i meV, beside which the scattering has no converged value.", "PBEsol": "Its harmonic phonons have imaginary modes, of up to 18i meV, beside which the scattering has no converged value.", "RPBE": "Its harmonic phonons have imaginary modes, of up to 17i meV, beside which the scattering has no converged value."}}, "Hall_coefficient_at_295_K_for_assumed_scattering_1e-10_m3_C": {"r²SCAN": {"equal_mean_free_paths": {"field along a": -0.355, "field along c": -0.916, "mean": -0.542}, "equal_relaxation_times": {"field along a": 0.109, "field along c": 0.159, "mean": 0.126}}, "PBEsol": {"equal_mean_free_paths": {"field along a": -0.359, "field along c": -0.764, "mean": -0.494}, "equal_relaxation_times": {"field along a": 0.24, "field along c": 0.387, "mean": 0.289}}, "LAK": {"equal_mean_free_paths": {"field along a": -0.36, "field along c": -1.31, "mean": -0.678}, "equal_relaxation_times": {"field along a": -0.119, "field along c": -0.415, "mean": -0.218}}, "HSE06": {"equal_mean_free_paths": {"field along a": -0.392, "field along c": -1.27, "mean": -0.686}, "equal_relaxation_times": {"field along a": -0.156, "field along c": -0.327, "mean": -0.213}}, "r²SCAN with spin–orbit coupling": {"equal_mean_free_paths": {"field along a": -0.469, "field along c": -1.04, "mean": -0.661}, "equal_relaxation_times": {"field along a": -0.143, "field along c": -0.113, "mean": -0.133}}}, "its_mean_for_equal_paths": {"sign": "All 5 methods with a value have it negative, though they share that assumption.", "range_across_methods_1e-10_m3_C": 0.192, "as_percent_of_their_mean_size": 31.0, "equal_times_give_the_opposite_sign_in": ["r²SCAN", "PBEsol"]}, "from_that_mean": {"LAK": {"sign": "as of electrons", "Hall_density_1e22_per_cm3": 9.21, "Hall_density_per_atom": 1.45, "Hall_mobility_for_each_nm_of_path_cm2_V_s": 1.06}, "HSE06": {"sign": "as of electrons", "Hall_density_1e22_per_cm3": 9.1, "Hall_density_per_atom": 1.43, "Hall_mobility_for_each_nm_of_path_cm2_V_s": 1.06}, "r²SCAN with spin–orbit coupling": {"sign": "as of electrons", "Hall_density_1e22_per_cm3": 9.45, "Hall_density_per_atom": 1.49, "Hall_mobility_for_each_nm_of_path_cm2_V_s": 1.06}}, "by_band_in_r²SCAN_for_equal_paths": {"about": "The bands near the Fermi level, upwards in energy, but for those with next to no part. Two that a screw axis sticks together on a face of the zone count as one.", "bands": [{"percent_of_the_conductivity": 1.4, "part_of_the_mean_Hall_coefficient_1e-10_m3_C": 0.105}, {"percent_of_the_conductivity": 5.7, "part_of_the_mean_Hall_coefficient_1e-10_m3_C": 0.272}, {"percent_of_the_conductivity": 64.9, "part_of_the_mean_Hall_coefficient_1e-10_m3_C": -0.223}, {"percent_of_the_conductivity": 28.0, "part_of_the_mean_Hall_coefficient_1e-10_m3_C": -0.697}]}, "magnetoresistance": {"about": "The rise of the resistivity in a field, in % and to no finer than 0.001, for equal paths. It depends only on the field times the path. A mean is over fields and currents along x, y and z. These values have no lab check.", "transverse_mean": {"r²SCAN": {"100 T nm": 0.45, "1000 T nm": 19.0}, "PBEsol": {"100 T nm": 0.52, "1000 T nm": 20.0}, "LAK": {"100 T nm": 0.4, "1000 T nm": 18.0}, "HSE06": {"100 T nm": 0.37, "1000 T nm": 18.0}, "r²SCAN with spin–orbit coupling": {"100 T nm": 0.38, "1000 T nm": 18.0}}, "longitudinal_mean": {"r²SCAN": {"100 T nm": 0.2, "1000 T nm": 7.2}, "PBEsol": {"100 T nm": 0.23, "1000 T nm": 7.5}, "LAK": {"100 T nm": 0.18, "1000 T nm": 6.9}, "HSE06": {"100 T nm": 0.17, "1000 T nm": 6.9}, "r²SCAN with spin–orbit coupling": {"100 T nm": 0.16, "1000 T nm": 7.1}}, "in_r²SCAN_at_100_T_nm": {"field along x": {"current along x": 0.23, "current along y": 0.55, "current along z": 0.35}, "field along y": {"current along x": 0.55, "current along y": 0.23, "current along z": 0.35}, "field along z": {"current along x": 0.45, "current along y": 0.45, "current along z": 0.14}}}, "Fermi_surface": {"r²SCAN": {"rho_lambda_1e-16_ohm_m2": {"along a": 6.88, "along c": 4.88, "mean": 6.05}, "mean_speed_1e5_m_s": 5.97, "ballistic_conductance_1e15_S_m2": {"(001)": 1.36, "(100)": 1.08, "(110)": 1.1, "(101)": 1.29, "(111)": 1.26}}, "PBEsol": {"rho_lambda_1e-16_ohm_m2": {"along a": 6.54, "along c": 4.88, "mean": 5.88}, "mean_speed_1e5_m_s": 5.72, "ballistic_conductance_1e15_S_m2": {"(001)": 1.38, "(100)": 1.14, "(110)": 1.15, "(101)": 1.33, "(111)": 1.3}}, "LAK": {"rho_lambda_1e-16_ohm_m2": {"along a": 7.55, "along c": 4.85, "mean": 6.37}, "mean_speed_1e5_m_s": 6.0, "ballistic_conductance_1e15_S_m2": {"(001)": 1.34, "(100)": 0.996, "(110)": 1.02, "(101)": 1.24, "(111)": 1.2}}, "HSE06": {"rho_lambda_1e-16_ohm_m2": {"along a": 7.66, "along c": 4.89, "mean": 6.45}, "mean_speed_1e5_m_s": 6.87, "ballistic_conductance_1e15_S_m2": {"(001)": 1.32, "(100)": 0.979, "(110)": 1.0, "(101)": 1.23, "(111)": 1.19}}, "r²SCAN with spin–orbit coupling": {"rho_lambda_1e-16_ohm_m2": {"along a": 7.09, "along c": 5.04, "mean": 6.25}, "mean_speed_1e5_m_s": 5.78, "ballistic_conductance_1e15_S_m2": {"(001)": 1.31, "(100)": 1.05, "(110)": 1.07, "(101)": 1.25, "(111)": 1.23}}}, "at_0_K": {"Hall_coefficient_1e-10_m3_C": {"r²SCAN": {"equal_mean_free_paths": {"field along a": -0.346, "field along c": -0.923, "mean": -0.539}, "equal_relaxation_times": {"field along a": 0.111, "field along c": 0.152, "mean": 0.125}}}, "largest_change_of_a_component_with_finer_meshes_and_sheets_in_r²SCAN": {"equal_mean_free_paths": {"1e-10_m3_C": 0.001, "percent_of_the_largest_component": 0.1}, "equal_relaxation_times": {"1e-10_m3_C": 0.001, "percent_of_the_largest_component": 0.5}}}, "copper_calculated_likewise": {"Hall_coefficient_at_295_K_1e-10_m3_C": {"with_the_phonons'_scattering": {"r²SCAN": -0.399, "PBEsol": -0.389, "RPBE": -0.477}, "equal_mean_free_paths": {"r²SCAN": -0.357, "PBEsol": -0.358, "LAK": -0.35, "HSE06": -0.375}, "equal_relaxation_times": {"r²SCAN": -0.452, "PBEsol": -0.453, "LAK": -0.444, "HSE06": -0.472}}, "transverse_magnetoresistance_at_100_T_nm_percent": {"r²SCAN": 0.027, "PBEsol": 0.027, "LAK": 0.027, "HSE06": 0.028}}, "structure_in_r²SCAN": {"conventional_cell": {"lengths_A": [3.0441, 3.0441, 3.3951], "angles_deg": [90.0, 90.0, 90.0]}, "primitive_vectors_A": [[3.0441, 0.0, 0.0], [0.0, 3.0441, 0.0], [0.0, 0.0, 3.3951]], "fractional_sites": [["Ta", 0.0, 0.0, 0.0], ["Ru", 0.5, 0.5, 0.5]]}, "notes_on_the_results": {"doubts": ["In HSE06 the program warned of a possible lower state, with a gap or unpaired spins, though true metals can get that warning too. None was searched for.", "Its lattice has imaginary harmonic phonons at 295 K in r²SCAN, PBEsol and RPBE, of up to 19i meV. Whether the real crystal keeps this structure wasn't calculated. In r²SCAN the program warned that its phonons hadn't converged with their meshes.", "The mean Hall coefficient's sign depends on the scattering: r²SCAN's for equal paths is the opposite of that for equal times, and so may be wrong."]}, "run_times": ["r²SCAN relaxation of the crystal, with a search for lower electronic states, in our DFT code (2 atoms): 62 s on 32 vCPUs (AMD EPYC 9755).", "r²SCAN Fermi sheets at 295 K, with their orbits in a magnetic field, in our DFT code (2 atoms): 105 s on 16 vCPUs (AMD EPYC 9R45).", "r²SCAN Fermi sheets at 0 K, with their orbits in a magnetic field, in our DFT code, 2 runs (2 atoms): 8 to 58 s each on 16 vCPUs (AMD EPYC 9R45, Intel Xeon).", "PBEsol Fermi sheets at 295 K, with their orbits in a magnetic field, in our DFT code (2 atoms): 113 s on 16 vCPUs (Intel Xeon).", "LAK Fermi sheets at 295 K, with their orbits in a magnetic field, in our DFT code (2 atoms): 107 s on 16 vCPUs (Intel Xeon).", "HSE06 Fermi sheets at 295 K, with their orbits in a magnetic field, in our DFT code (2 atoms): 200 s on 16 vCPUs (Intel Xeon).", "r²SCAN with spin–orbit coupling Fermi sheets at 295 K, with their orbits in a magnetic field, in our DFT code (2 atoms): 107 s on 16 vCPUs (Intel Xeon).", "r²SCAN phonons and their Hall coefficient, in our DFT code (2 atoms): 369 s on 32 vCPUs (Intel Xeon).", "PBEsol relaxation of the crystal, with a search for lower electronic states, in our DFT code (2 atoms): 54 s on 32 vCPUs (Intel Xeon).", "PBEsol phonons and their Hall coefficient, in our DFT code (2 atoms): 928 s on 32 vCPUs (Intel Xeon).", "RPBE relaxation of the crystal, with a search for lower electronic states, in our DFT code (2 atoms): 39 s on 32 vCPUs (Intel Xeon).", "RPBE phonons and their Hall coefficient, in our DFT code (2 atoms): 1,157 s on 32 vCPUs (Intel Xeon)."]}